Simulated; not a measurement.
{"formula": "TiTa(PO4)3", "space_group": "R3c", "property": "large polarons", "method": {"name": "r²SCAN, by Fröhlich's model and Feynman's solution of it, from the band masses, the Born charges and the vibrations at Γ", "program": "dft", "known_error": "In our tests on six simple semiconductors and halides, the electrons' coupling lay within 20% of the value that follows from measurements in five (listed by Devreese, arXiv:cond-mat/0004497) and was half of it in CuCl (whose measured phonon we took from memory), and holes, edges of d or f bands and compounds of Pb, Bi or Po weren't tested."}, "notes": ["Spin–orbit coupling is left out. Where an edge is made of the levels of Ta, other than s levels, it can change that carrier's mass severalfold, and the other values change with the mass.", "Masses are in electron masses, at the polar phonons' energy from each band edge, and α is the Fröhlich coupling. The model leaves out short-range forces, which can trap a carrier whatever its α.", "Here k is in the reciprocal vectors of the cell that is given.", "The remaining notes are on the crystal's structure and ground state.", "In a wide-gap oxide of Ti, V, Nb, Ta, Mo or W, the gap in r²SCAN is typically 0 to 15% below the measured edge of absorption, by our tests."], "values": {"electron_frohlich_coupling": 7.21, "electron_polaron_binding_meV": null, "electron_polaron_mass_m_e": null, "hole_frohlich_coupling": 6.31, "hole_polaron_binding_meV": null, "hole_polaron_mass_m_e": null, "mean_longitudinal_polar_phonon_meV": 92}, "structure": {"cell": {"a": 8.615, "c": 22.071}, "sites": [["Ti", "6a", 0, 0, 0.002], ["Ta", "6a", 0, 0, 0.2195], ["P", "18b", 0.0071, 0.2853, 0.1095], ["O", "18b", 0.0341, 0.1984, 0.054], ["O", "18b", 0.0286, 0.2011, 0.7679], ["O", "18b", 0.1656, 0.4698, 0.8327], ["O", "18b", 0.1692, 0.4693, 0.1195]], "relaxed_in": "r²SCAN", "starting_structure": "a calculated one from the Materials Project"}, "ground_state": {"method": "r²SCAN", "program": "dft", "energy_above_hull_meV_per_atom": 0, "magnetic_order": "none"}, "notes_on_the_results": {"notes": ["ε∞ is 3.33 and ε₀ is 11.5, and 1/ε∞ − 1/ε₀, as a mean over directions, is 0.214. The longitudinal polar modes that screen most lie between 56 and 155 meV.", "Electrons, at the zone-boundary point k = (0, 0.5, 1): the conductivity mass is 9.7, and α uses ⟨√m⟩² = 7.2. Summed over the polar modes, α is 7.21, and with a mean phonon of 92 meV the length √(ħ/2mω) is 2.4 Å. The polaron is bound by 773 meV, and its mass is 240. With the band's anisotropy, the coupling adds to the polaron's mass, to first order, as α = 8.61 would in a round band. By direction and band, the masses run from about 3.4 to 23 or more, so one mass stands for them only roughly. The polaron's binding and mass count as no value, since so strongly coupled a carrier may well trap itself and hop, which a large polaron's model doesn't describe. The conductivity mass and the polaron's mass are unsure, since they depend on how the band is interpolated and averaged between the calculated directions. At Γ the conduction bands are within 0.03 eV of this edge, which a parabola with that conductivity mass wouldn't be, so the electrons' values are rough.", "Holes, at Γ: the conductivity mass is 6.4, and α uses ⟨√m⟩² = 5.5. Summed over the polar modes, α is 6.31, and with a mean phonon of 92 meV the length √(ħ/2mω) is 2.7 Å. The polaron is bound by 653 meV, and its mass is 54. By direction and band, the masses run from about 3.4 to 13 or more, so one mass stands for them only roughly. The polaron's binding and mass count as no value, since so strongly coupled a carrier may well trap itself and hop, which a large polaron's model doesn't describe. Many carriers would lie further from the edge than the band was followed, so the conductivity mass and the polaron's mass are rough.", "Each band within 0.12 eV of an edge is calculated out to 0.4 Å⁻¹ from it, and interpolated smoothly between the calculated directions. The conductivity mass is from the carriers' mean squared speed in those bands, by Boltzmann's weights. Their kT is set to two fifths of the phonons' energy, so that a parabolic band's current would be carried at that energy.", "For the coupling and the range of masses, a band is taken as a parabola in each direction, which understates α and the polaron's mass where it flattens further out. Where it doesn't reach the phonons' energy, the parabola is fitted where it comes nearest to that, and is rough. In the coupling, a split-off band counts by its Boltzmann factor at 300 K, or is left out if it's over 0.04 eV away and flat in some direction. A polaron's mass is the conductivity mass times the factor that Feynman's whole solution gives for the ellipsoid that best fits its band."]}, "run_times": {"this_property": ["r²SCAN DFPT Γ-point phonons, permittivity and Born charges with their ground state (34 atoms, 25 k-points, further k-points of its own for the field's response): 2.6 min on 16 vCPUs (Intel Xeon).", "r²SCAN single point with band energies, 2 runs (34 atoms, 25 k-points): 42 s (bands at 56 k-points) and 66 s (bands at 98 k-points) on 16 vCPUs (Intel Xeon).", "Together these used 70 vCPU-minutes."]}}